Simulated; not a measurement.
{"material": "amorphous Nb₀.₉Si₀.₁O₂.₄₅ on monolayer MoS₂", "family": "amorphous insulators on monolayer channels", "design": {"channel": "MoS2", "host": "Nb", "guest": "Si", "share": 0.1, "nitrogen": 0}, "what": "one cell of amorphous Nb₀.₉Si₀.₁O₂.₄₅", "formula": "Nb26O71Si3", "method": "Quenched from the melt with the learned potential PET-MAD, which also gave the vibrations, and relaxed with its cell in r²SCAN (our DFT code). The gap with vibrations is from one snapshot, so its difference from the gap at rest is noisy. A gap is at Γ. It passes over one filled level for every 20 anions, and up to as many empty ones that are spread over fewer than ten atoms. Our DFT code is version 0.2.0, and VASP is version 6.6.1, in our patched build r10. PET-MAD gives forces in two ways, as the gradient of its energy and by a quicker direct prediction, which needn't agree with it. This cell was quenched with the gradient, and the glasses in the method's own check against measurements with the direct forces. The optical permittivity is from r²SCAN in VASP.", "check_against_measurements": {"summary": "This method failed its check, against 20 barriers for holes by photoemission on MoS₂ and WS₂ of one or more layers. A change of insulator was 1.31 eV off (root mean square), where 0.5 was allowed and predicting no change gives 1.28. The values were 1.0 eV off, and the worst, one each of TiO₂ and ZnO, 2.5 eV. Three changes of channel on silica were 0.95 eV off, against 0.57. Six conduction edges by internal photoemission were from 0.4 eV too low to 1.4 eV too high. These figures are from before hydrogen was tethered to the anions in the melt. The channel's gap, which the barrier for electrons subtracts, is unchecked, as are the density, the permittivity and the bonds.", "properties": {}}, "caveats": ["By our own rule, a cell is partly crystallised if its cations' strongest Bragg peak is over half a perfect crystal's. Glassy ones have 0.15 to 0.4 of it, and some lie between.", "The hybrid's gaps of these glasses can miss those of real films by about 2 eV either way. Silica's is 9.9 eV against a measured 8.9 (Afanas'ev and Stesmans, 2000)."], "quench_ps": 13.8, "partly_crystallised": false, "density_g_cm3": 3.541, "optical_permittivity_zz": 3.917, "gap_ev": {"r2scan": 3.516, "hse06": 4.541, "dielectric_dependent_pbe0": 5.354, "dielectric_dependent_pbe0_with_vibrations": 4.942}, "cations": {"Nb": {"anions_around": 5.231, "median_bond_angstrom": 1.93}, "Si": {"anions_around": 4.0, "median_bond_angstrom": 1.62}}, "largest_force_left_ev_angstrom": 0.04, "structure_from_learned_potential": {"lattice_angstrom": [[12.011, 0.0, 0.0], [0.0, 12.011, 0.0], [0.0, 0.0, 12.011]], "sites_fractional": [["O", 0.4085, 0.154, 0.709], ["O", 0.0519, 0.6315, 0.8699], ["O", 0.463, 0.9774, 0.5756], ["Nb", 0.7851, 0.4404, 0.0176], ["Nb", 0.5323, 0.2449, 0.3803], ["O", 0.9315, 0.6074, 0.6817], ["O", 0.4564, 0.8656, 0.3235], ["Nb", 0.7896, 0.5174, 0.6852], ["O", 0.1289, 0.9742, 0.9588], ["O", 0.3051, 0.8722, 0.8536], ["Nb", 0.8149, 0.1384, 0.0055], ["O", 0.0527, 0.6571, 0.3452], ["O", 0.2081, 0.2022, 0.2978], ["Nb", 0.1215, 0.0837, 0.3655], ["O", 0.0512, 0.0964, 0.5151], ["O", 0.8073, 0.3888, 0.5981], ["O", 0.8124, 0.3314, 0.383], ["O", 0.9071, 0.018, 0.0617], ["O", 0.4539, 0.763, 0.707], ["O", 0.6766, 0.1187, 0.0643], ["Nb", 0.364, 0.4929, 0.4161], ["Nb", 0.3665, 0.7302, 0.8336], ["O", 0.9349, 0.2271, 0.7429], ["O", 0.2813, 0.2404, 0.5561], ["O", 0.0905, 0.0252, 0.2157], ["O", 0.7962, 0.4869, 0.8296], ["O", 0.6522, 0.5397, 0.0124], ["O", 0.627, 0.5198, 0.6809], ["Nb", 0.0602, 0.0624, 0.0648], ["O", 0.8103, 0.8202, 0.8392], ["Si", 0.7745, 0.2934, 0.5068], ["O", 0.2373, 0.5169, 0.9887], ["Nb", 0.0774, 0.5216, 0.968], ["O", 0.4491, 0.1454, 0.4487], ["Nb", 0.1674, 0.9477, 0.7972], ["Nb", 0.2287, 0.3769, 0.617], ["Nb", 0.1203, 0.5397, 0.2644], ["O", 0.6019, 0.9374, 0.7726], ["O", 0.4383, 0.6289, 0.4], ["Nb", 0.3374, 0.0903, 0.574], ["O", 0.4093, 0.4737, 0.5692], ["O", 0.2524, 0.047, 0.4438], ["Si", 0.2528, 0.2327, 0.1744], ["Nb", 0.0751, 0.2359, 0.8282], ["Nb", 0.5218, 0.6099, 0.0626], ["Nb", 0.9517, 0.1159, 0.6334], ["O", 0.762, 0.6277, 0.5486], ["O", 0.2528, 0.9943, 0.6665], ["O", 0.8934, 0.2132, 0.1419], ["O", 0.8854, 0.983, 0.6689], ["O", 0.8314, 0.1788, 0.5446], ["O", 0.5716, 0.771, 0.5105], ["O", 0.5513, 0.678, 0.1941], ["O", 0.0284, 0.4124, 0.2665], ["O", 0.0936, 0.5877, 0.1256], ["O", 0.9951, 0.1734, 0.9506], ["O", 0.3651, 0.3396, 0.9655], ["Nb", 0.7423, 0.7646, 0.4948], ["Nb", 0.5312, 0.7477, 0.3451], ["O", 0.0772, 0.3855, 0.8917], ["O", 0.4439, 0.7148, 0.9798], ["Si", 0.3177, 0.4284, 0.0495], ["O", 0.1444, 0.5245, 0.6587], ["O", 0.4461, 0.5671, 0.8254], ["O", 0.6976, 0.7643, 0.3461], ["O", 0.3788, 0.1895, 0.1602], ["O", 0.8936, 0.8157, 0.4716], ["O", 0.4663, 0.1441, 0.9457], ["O", 0.2299, 0.1991, 0.8461], ["O", 0.5813, 0.184, 0.2513], ["O", 0.7132, 0.8737, 0.6128], ["O", 0.3266, 0.379, 0.739], ["O", 0.0729, 0.0744, 0.7552], ["O", 0.4233, 0.4982, 0.1017], ["O", 0.9266, 0.5035, 0.0168], ["O", 0.2432, 0.6673, 0.7815], ["O", 0.4457, 0.3776, 0.3503], ["O", 0.9941, 0.1956, 0.3385], ["Nb", 0.0812, 0.6508, 0.7076], ["Nb", 0.5452, 0.872, 0.6417], ["O", 0.0969, 0.9088, 0.3893], ["O", 0.6399, 0.2805, 0.4922], ["O", 0.0886, 0.8288, 0.7593], ["O", 0.2712, 0.553, 0.2884], ["Nb", 0.0413, 0.7824, 0.4419], ["O", 0.4916, 0.9785, 0.1177], ["Nb", 0.4836, 0.4644, 0.7225], ["Nb", 0.7667, 0.938, 0.7726], ["O", 0.5217, 0.3357, 0.7969], ["Nb", 0.3919, 0.235, 0.8426], ["O", 0.1125, 0.7361, 0.5686], ["O", 0.7956, 0.4073, 0.1641], ["O", 0.789, 0.0642, 0.8677], ["O", 0.2505, 0.3697, 0.1534], ["Nb", 0.5127, 0.1169, 0.1013], ["O", 0.785, 0.2964, 0.9627], ["O", 0.1677, 0.1821, 0.0836], ["O", 0.2193, 0.4472, 0.4646], ["Nb", 0.9134, 0.3013, 0.2645], ["O", 0.1093, 0.3061, 0.6751]]}, "structure_after_r2scan": {"lattice_angstrom": [[11.954, 0.123, -0.443], [0.123, 12.09, 0.051], [-0.443, 0.051, 11.815]], "sites_fractional": [["O", 0.4184, 0.1614, 0.7153], ["O", 0.053, 0.6368, 0.8724], ["O", 0.4442, 0.9645, 0.5888], ["Nb", 0.7872, 0.4408, 0.0034], ["Nb", 0.5143, 0.2267, 0.3651], ["O", 0.9267, 0.6102, 0.676], ["O", 0.4138, 0.8196, 0.2952], ["Nb", 0.7791, 0.5206, 0.6755], ["O", 0.1418, 0.9708, 0.9577], ["O", 0.3136, 0.8758, 0.8395], ["Nb", 0.8182, 0.1397, 0.0038], ["O", 0.0492, 0.6607, 0.3433], ["O", 0.2061, 0.2053, 0.302], ["Nb", 0.1137, 0.089, 0.364], ["O", 0.0389, 0.0848, 0.518], ["O", 0.7925, 0.394, 0.5884], ["O", 0.8079, 0.3365, 0.3763], ["O", 0.9219, 0.0226, 0.0506], ["O", 0.4579, 0.7407, 0.7058], ["O", 0.6836, 0.1112, 0.0618], ["Nb", 0.3678, 0.4911, 0.4155], ["Nb", 0.3697, 0.7317, 0.8339], ["O", 0.9349, 0.2398, 0.7315], ["O", 0.2885, 0.2531, 0.5504], ["O", 0.0939, 0.032, 0.2136], ["O", 0.8016, 0.487, 0.8225], ["O", 0.6542, 0.5383, 0.9977], ["O", 0.6167, 0.5193, 0.6832], ["Nb", 0.077, 0.0671, 0.0557], ["O", 0.8279, 0.8305, 0.8482], ["Si", 0.7609, 0.2978, 0.4949], ["O", 0.2399, 0.5154, 0.9943], ["Nb", 0.0786, 0.5247, 0.9724], ["O", 0.4554, 0.1298, 0.4562], ["Nb", 0.1683, 0.9534, 0.7952], ["Nb", 0.2279, 0.384, 0.6078], ["Nb", 0.1236, 0.538, 0.2841], ["O", 0.6029, 0.9159, 0.778], ["O", 0.4768, 0.5965, 0.3948], ["Nb", 0.3403, 0.0973, 0.5811], ["O", 0.3921, 0.4813, 0.5785], ["O", 0.2465, 0.0523, 0.4511], ["Si", 0.2687, 0.2295, 0.1887], ["Nb", 0.0713, 0.2477, 0.8199], ["Nb", 0.5221, 0.6015, 0.0496], ["Nb", 0.9433, 0.1121, 0.6283], ["O", 0.7449, 0.635, 0.5438], ["O", 0.247, 0.0176, 0.6719], ["O", 0.8943, 0.2153, 0.1413], ["O", 0.8752, 0.9836, 0.6637], ["O", 0.8188, 0.1826, 0.5383], ["O", 0.5592, 0.7777, 0.4981], ["O", 0.5664, 0.6643, 0.1841], ["O", 0.0259, 0.4141, 0.2727], ["O", 0.0987, 0.5745, 0.1355], ["O", 0.0095, 0.1833, 0.9532], ["O", 0.3705, 0.339, 0.9753], ["Nb", 0.7355, 0.7753, 0.4905], ["Nb", 0.5245, 0.7328, 0.3301], ["O", 0.0774, 0.3906, 0.8888], ["O", 0.4387, 0.7236, 0.9879], ["Si", 0.3241, 0.4266, 0.0594], ["O", 0.1403, 0.5281, 0.6565], ["O", 0.4552, 0.5637, 0.8544], ["O", 0.6842, 0.7852, 0.3395], ["O", 0.4031, 0.1934, 0.2044], ["O", 0.8878, 0.8152, 0.4698], ["O", 0.4587, 0.1402, 0.9627], ["O", 0.233, 0.2003, 0.8437], ["O", 0.6059, 0.163, 0.2637], ["O", 0.7043, 0.8736, 0.613], ["O", 0.3268, 0.3818, 0.7438], ["O", 0.0645, 0.0801, 0.7585], ["O", 0.4336, 0.4941, 0.1105], ["O", 0.9301, 0.4993, 0.0154], ["O", 0.243, 0.6674, 0.7865], ["O", 0.4264, 0.3654, 0.3547], ["O", 0.9945, 0.2022, 0.346], ["Nb", 0.0765, 0.6526, 0.706], ["Nb", 0.5374, 0.8561, 0.6415], ["O", 0.0872, 0.9141, 0.3866], ["O", 0.6262, 0.2871, 0.471], ["O", 0.0901, 0.8357, 0.753], ["O", 0.2777, 0.5683, 0.2927], ["Nb", 0.0353, 0.7879, 0.4371], ["O", 0.5084, 0.9727, 0.1364], ["Nb", 0.4799, 0.4657, 0.739], ["Nb", 0.7657, 0.9395, 0.7737], ["O", 0.5257, 0.3397, 0.8127], ["Nb", 0.3872, 0.2364, 0.8513], ["O", 0.1111, 0.738, 0.5674], ["O", 0.797, 0.408, 0.1553], ["O", 0.7865, 0.0728, 0.8586], ["O", 0.2609, 0.3643, 0.1599], ["Nb", 0.5296, 0.1088, 0.1148], ["O", 0.7849, 0.2957, 0.9537], ["O", 0.2035, 0.1657, 0.085], ["O", 0.2077, 0.4569, 0.4484], ["Nb", 0.9086, 0.3107, 0.2625], ["O", 0.1152, 0.3097, 0.6675]]}, "run_times": ["r²SCAN and HSE06 on the channel in our DFT code, 2 runs (3 to 12 atoms): 8 to 30 s each on 16 vCPUs (AMD EPYC, Intel Xeon).", "melt and quench of the film with PET-MAD, 16 runs (119 atoms): 1,344 to 2,400 s each on 4 vCPUs (AMD EPYC).", "relaxation of the sheet on the film with PET-MAD and D3, 16 runs (155 atoms): 226 to 376 s each on 4 vCPUs (AMD EPYC, Intel Xeon).", "r²SCAN+rVV10 relaxation of the stack in our DFT code, 16 runs (155 atoms): 56 to 129 s each on 16 vCPUs (AMD EPYC, Intel Xeon).", "melt, quench and vibrations of the glass with PET-MAD, on its energy's gradient, 6 runs (100 atoms): 3,051 to 4,441 s each on 4 vCPUs (AMD EPYC).", "r²SCAN relaxation of the glass in our DFT code, 6 runs (100 atoms): 142 to 610 s each on 16 vCPUs (AMD EPYC, Intel Xeon).", "levels of the glass in our DFT code, once with HSE06 and twice with dielectric-dependent PBE0, 6 runs (100 atoms): 265 to 625 s each on 16 vCPUs (AMD EPYC, Intel Xeon)."]}